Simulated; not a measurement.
{"molecule": "Ru(MeCp)H", "what": "How hydrido(methylcyclopentadienyl)ruthenium ionises, takes up an electron and breaks into ions, in the gas", "formula": "C6H8Ru", "ligands": {"MeCp": "methylcyclopentadienyl"}, "about": "Each species is calculated as one molecule in vacuum, in its lowest form found. Molecules are chosen to fill series, and some have never been made.", "series": ["The ions of M(MeCp)H, in the gas", "The ions of RuHX, in the gas", "The ions of Ru(MeCp)X, in the gas", "The ions of Ru(MeCp)₂₋ₙHₙ, in the gas", "Ions by the loss of MeCp from M(MeCp)H, in the gas", "Ions by the loss of X from RuHX, in the gas", "Ions by the loss of MeCp from Ru(MeCp)X, in the gas", "Ions by the loss of H from M(MeCp)H, in the gas", "Ions by the loss of H from RuHX, in the gas", "Ions by the loss of X from Ru(MeCp)X, in the gas"], "method": {"program": "PySCF 2.15.1, with density fitting. Our own code converges most of its orbitals, by direct minimisation, moves the atoms, and does some of its sums in a faster order.", "structures": "Relaxed in ωB97X-D3(BJ) and def2-TZVP (def2-SVP on C and H past 12 atoms), with core potentials beyond Kr, and with diffuse s and p functions for an anion. Differences of its forces gave the harmonic vibrations. Hirshfeld's charges and spins rest on spherical, spin-restricted Hartree–Fock atoms in their ground configurations, with fractional fillings.", "search": "A neutral's shapes, conformers and spins were searched with the learned potential OrbMol-v2, and then with DFT. Each ion was relaxed in its likely spins, first in def2-SVP, from the neutral's structure, from forms that the potential proposed and, with up to 8 atoms, from stretched and bent ones. It's the lowest form that any start reached, even if its bonds changed. Other isomers weren't searched for, and may lie lower.", "energies": "Differences of single points on those structures, with all electrons and scalar relativity (X2C), in x2c-TZVPPall with diffuse s, p and d functions (on H, x2c-TZVPall with a diffuse s). Each electronic state is the lowest found in ωB97X-D3(BJ), and the other methods start from it. Open shells are unrestricted, and so is a singlet where that was found to lower it. The main method is ωB97M-V, whose VV10 term is added after convergence, and B2GP-PLYP is a double hybrid. Each species has the spin that is lowest in ωB97M-V, unless all three other functionals put another lower. PBE0, and r²SCAN more so, tend to spread a hole or an extra electron too widely, which makes such ions too stable. An anion counts only if it holds its electron, in ωB97M-V and at its own structure, since the energy of one that doesn't depends on the basis.", "CCSD(T)": "On BHandHLYP's determinant of the same state, in x2c-QZVPPall with diffuse s to f functions (on H, x2c-TZVPPall with diffuse s and p). The empty orbitals are cut to the natural ones with fillings over about 10⁻⁴, and MP2 adds the rest. The valence is correlated, with the outer core of groups 1 to 12 and the filled d shell of groups 13 and 14. It isn't extrapolated to a complete basis.", "shared_terms": "Every method's value includes the same spin–orbit shift, from two-component X2C with Boettger's screening, in a split-valence basis, with 30% exact and 70% non-collinear Slater exchange, whose spin part is scaled where a transition metal's spin would otherwise change. In tests that scaling itself lowered a state by up to 0.14 eV (2% of an ionisation energy), and which states had it isn't recorded. The shift can also miss much of a degenerate level's lowering, which matters most in small radicals of heavy metals. Adiabatic values and thresholds are for 0 K, with the same unscaled zero-point energies. Vertical ones have none. An affinity is positive where the anion lies below the neutral.", "neutrals_whose_search_was_refined_in_PBE0-D3(BJ)_in_dft": ["Ru(MeCp)H", "MeCp", "Ru(MeCp)"]}, "checks_against_measurements": ["On 24 measured vertical ionisation energies of transition metals' compounds (d⁰ and d¹⁰ halides and oxides, metallocenes and two carbonyls), ωB97M-V is off by a mean of 0.22 eV (2.3%), which passes the limit of 5% that was set beforehand, as do its trends. It had no case like this one, so this counts as unchecked.", "On 23 measured adiabatic ionisation energies of transition metals' compounds (small oxides, carbonyls, Cp compounds and three monofluorides), ωB97M-V is off by a mean of 0.22 eV (2.9%), which passes the limit of 5% that was set beforehand, as do its trends. It had no case like this one, so this counts as unchecked.", "On 36 measured adiabatic electron affinities of transition metals' compounds (mostly oxides and carbonyls, with only two halides), ωB97M-V is off by a mean of 0.20 eV (9.8%), which passes the limit of 12% that was set beforehand, as do its trends. It had no case like this one, so this counts as unchecked.", "On 14 measured vertical detachment energies (two thirds of them of metal halides' closed-shell anions), ωB97M-V is off by a mean of 0.13 eV (2.7%), but that is too few to judge. It gave no value for 1 more. Its mean signed error is -2.0%, and its largest is 0.22 eV. Its differences between related molecules are 17% off, and 5 of the 5 that are clearly not zero have the right sign. The other methods' mean errors are PBE0-D3(BJ) 11.1% on 14, r²SCAN-D4 15.0% on 14, B2GP-PLYP-D3(BJ) 5.4% on 14, CCSD(T) 1.2% on 14.", "On 16 measured thresholds of dissociative ionisation (of halomethanes, three hydrides and three carbonyls), ωB97M-V is off by a mean of 0.25 eV (2.1%), which passes the limit of 3% that was set beforehand, as do its trends. It had no case like this one, so this counts as unchecked.", "Vertical affinities and the other thresholds have no check of their own."], "check_of_the_search": "120 of these molecules, of up to 25 atoms, were drawn at random and calculated again from other starts, with twice the search. Of 63 main-group ones, 59 kept their ionisation energies and adiabatic affinity within 0.05 eV (about 0.5% of an ionisation energy), and in 1 a value changed by over 0.2 eV or only one search found the ion. Of 57 with a transition metal, 54 kept their ionisation energies and adiabatic affinity within 0.05 eV (about 0.5% of an ionisation energy), and in none a value changed by over 0.2 eV or only one search found the ion.", "check_in_a_second_code": "Psi4 1.11 repeated ωB97M-V's single points for 56 small molecules drawn at random, from its own first guess and with no search for the electronic state. Of 99 adiabatic ionisation energies and affinities, 88 agree within 0.02 eV (about 0.2% of an ionisation energy, or 1% of an affinity), and 9 differ by over 0.1 eV. In 8 of those Psi4's total energies are the higher, as they would be if it stopped in a higher state. The median difference is 0.3 meV. ", "doubts": ["Some of these results are doubtful; see the notes after them."], "ionisation": {"vertical_ionisation_energy": {"eV": {"ωB97M-V": 7.25, "PBE0-D3(BJ)": 7.16, "r²SCAN-D4": 7.14, "B2GP-PLYP-D3(BJ)": 7.32, "CCSD(T)": 7.38}, "agreement": "They agree on its sign, and span 0.24 eV (3% of ωB97M-V's).", "of_which_eV": {"spin–orbit": -0.01}}, "adiabatic_ionisation_energy": {"eV": {"ωB97M-V": 6.94, "PBE0-D3(BJ)": 6.87, "r²SCAN-D4": 6.83, "B2GP-PLYP-D3(BJ)": 7.0, "CCSD(T)": 7.07}, "agreement": "They agree on its sign, and span 0.24 eV (3% of ωB97M-V's).", "of_which_eV": {"zero-point": 0.03, "spin–orbit": 0.0}}, "the_ion's_relaxation_from_the_neutral's_structure_in_ωB97M-V_eV": -0.35, "the_orbital_that_is_emptied_in_ωB97M-V": {"percent_on": {"Ru 4d": 78, "C 2p": 13, "H 1s": 6}, "rms_radius_Å": 1.4, "without_that_electron_it_is_a": "doublet"}}, "attachment": {"vertical_electron_affinity": {"eV": {"ωB97M-V": 0.27, "PBE0-D3(BJ)": 0.37, "r²SCAN-D4": 0.47, "B2GP-PLYP-D3(BJ)": 0.38, "CCSD(T)": 0.45}, "agreement": "They agree on its sign, and span 0.20 eV (74% of ωB97M-V's).", "of_which_eV": {"spin–orbit": 0.01}}, "adiabatic_electron_affinity": {"of_which_eV": {"zero-point": 0.06, "spin–orbit": 0.03}}, "anion's_vertical_detachment_energy": {"eV": {"ωB97M-V": 0.71, "PBE0-D3(BJ)": 0.74, "r²SCAN-D4": 0.8, "B2GP-PLYP-D3(BJ)": 0.71, "CCSD(T)": 0.71}, "agreement": "They agree on its sign, and span 0.09 eV (13% of ωB97M-V's).", "of_which_eV": {"spin–orbit": 0.01}}, "the_ion's_relaxation_from_the_neutral's_structure_in_ωB97M-V_eV": -0.18, "the_extra_electron's_orbital_in_the_relaxed_anion_in_ωB97M-V": {"percent_on": {"Ru 4d": 66, "C 2p": 28, "beyond the free atoms' filled and partly filled shells": 6}, "rms_radius_Å": 1.8, "without_that_electron_it_is_a": "singlet"}}, "breaking": {"a_threshold_is": "The least energy that an electron has to bring, for two parts at rest in their lowest forms. An ion can appear later than that, since no barrier or rate of breaking is calculated, and attachment happens only at the molecule's resonances, which aren't calculated either. A negative threshold means that the step gives out energy. To break a bond into neutrals or an ion pair, an electron usually has to excite the molecule first, which can take several eV more than the energy given. Only the breaks that are listed were calculated, and another, such as one within a ligand or the loss of H2 or HX, may need less.", "breaks": [{"parts": [{"species": "RuH", "name": "ruthenium monohydride", "spins": {"RuH": "quartet", "RuH⁺": "quintet", "RuH⁻": "triplet"}, "in_ωB97M-V_eV": {"adiabatic ionisation energy": 8.23, "adiabatic electron affinity": 0.66}}, {"species": "MeCp", "name": "methylcyclopentadienyl radical", "spins": {"MeCp": "doublet", "MeCp⁺": "triplet", "MeCp⁻": "singlet"}, "in_ωB97M-V_eV": {"adiabatic ionisation energy": 8.0, "adiabatic electron affinity": 1.6}}], "thresholds": [{"bond dissociation energy at 0 K": "Ru(MeCp)H → RuH + MeCp", "eV": {"ωB97M-V": 3.72, "PBE0-D3(BJ)": 3.58, "r²SCAN-D4": 3.65, "B2GP-PLYP-D3(BJ)": 4.09, "CCSD(T)": 4.11}, "agreement": "They agree on its sign, and span 0.53 eV (14% of ωB97M-V's).", "of_which_eV": {"zero-point": -0.19, "spin–orbit": -0.02}}, {"dissociative ionisation": "e⁻ + Ru(MeCp)H → RuH⁺ + MeCp + 2 e⁻", "eV": {"ωB97M-V": 11.95, "PBE0-D3(BJ)": 11.84, "r²SCAN-D4": 11.98, "B2GP-PLYP-D3(BJ)": 12.28, "CCSD(T)": 12.26}, "agreement": "They agree on its sign, and span 0.44 eV (4% of ωB97M-V's).", "of_which_eV": {"zero-point": -0.19, "spin–orbit": -0.02}, "dissociation_energy_of_Ru(MeCp)H⁺_into_these_in_ωB97M-V_eV": 5.01}, {"dissociative ionisation": "e⁻ + Ru(MeCp)H → RuH + MeCp⁺ + 2 e⁻", "eV": {"ωB97M-V": 11.72, "PBE0-D3(BJ)": 11.48, "r²SCAN-D4": 11.5, "B2GP-PLYP-D3(BJ)": 11.97, "CCSD(T)": 12.19}, "agreement": "They agree on its sign, and span 0.71 eV (6% of ωB97M-V's).", "of_which_eV": {"zero-point": -0.16, "spin–orbit": -0.02}, "dissociation_energy_of_Ru(MeCp)H⁺_into_these_in_ωB97M-V_eV": 4.78}, {"dissociative attachment": "e⁻ + Ru(MeCp)H → RuH⁻ + MeCp", "eV": {"ωB97M-V": 3.06, "PBE0-D3(BJ)": 2.98, "r²SCAN-D4": 2.94, "B2GP-PLYP-D3(BJ)": 3.58, "CCSD(T)": 3.37}, "agreement": "They agree on its sign, and span 0.64 eV (21% of ωB97M-V's).", "of_which_eV": {"zero-point": -0.2, "spin–orbit": -0.02}, "dissociation_energy_of_Ru(MeCp)H⁻_into_these_in_ωB97M-V_eV": 3.58}, {"dissociative attachment": "e⁻ + Ru(MeCp)H → RuH + MeCp⁻", "eV": {"ωB97M-V": 2.12, "PBE0-D3(BJ)": 2.03, "r²SCAN-D4": 2.15, "B2GP-PLYP-D3(BJ)": 2.44, "CCSD(T)": 2.45}, "agreement": "They agree on its sign, and span 0.42 eV (20% of ωB97M-V's).", "of_which_eV": {"zero-point": -0.21, "spin–orbit": -0.02}, "dissociation_energy_of_Ru(MeCp)H⁻_into_these_in_ωB97M-V_eV": 2.64}, {"ion pair": "e⁻ + Ru(MeCp)H → RuH⁺ + MeCp⁻ + e⁻", "eV": {"ωB97M-V": 10.35, "PBE0-D3(BJ)": 10.3, "r²SCAN-D4": 10.47, "B2GP-PLYP-D3(BJ)": 10.63, "CCSD(T)": 10.6}, "agreement": "They agree on its sign, and span 0.33 eV (3% of ωB97M-V's).", "of_which_eV": {"zero-point": -0.21, "spin–orbit": -0.02}}]}, {"parts": [{"species": "Ru(MeCp)", "name": "(methylcyclopentadienyl)ruthenium", "spins": {"Ru(MeCp)": "doublet", "Ru(MeCp)⁺": "singlet", "Ru(MeCp)⁻": "triplet"}, "in_ωB97M-V_eV": {"adiabatic ionisation energy": 5.55, "adiabatic electron affinity": 0.36}}, {"species": "H", "name": "hydrogen atom", "spins": {"H": "doublet", "H⁺": "singlet", "H⁻": "singlet"}, "in_ωB97M-V_eV": {"adiabatic ionisation energy": 13.45, "adiabatic electron affinity": 0.76}}], "thresholds": [{"bond dissociation energy at 0 K": "Ru(MeCp)H → Ru(MeCp) + H", "eV": {"ωB97M-V": 3.21, "PBE0-D3(BJ)": 3.11, "r²SCAN-D4": 3.28, "B2GP-PLYP-D3(BJ)": 3.2, "CCSD(T)": 3.33}, "agreement": "They agree on its sign, and span 0.22 eV (7% of ωB97M-V's).", "of_which_eV": {"zero-point": -0.23, "spin–orbit": -0.01}}, {"dissociative ionisation": "e⁻ + Ru(MeCp)H → Ru(MeCp)⁺ + H + 2 e⁻", "eV": {"ωB97M-V": 8.76, "PBE0-D3(BJ)": 8.65, "r²SCAN-D4": 8.83, "B2GP-PLYP-D3(BJ)": 8.62, "CCSD(T)": 8.82}, "agreement": "They agree on its sign, and span 0.21 eV (2% of ωB97M-V's).", "of_which_eV": {"zero-point": -0.14, "spin–orbit": 0.0}, "dissociation_energy_of_Ru(MeCp)H⁺_into_these_in_ωB97M-V_eV": 1.82}, {"dissociative ionisation": "e⁻ + Ru(MeCp)H → Ru(MeCp) + H⁺ + 2 e⁻", "eV": {"ωB97M-V": 16.66, "PBE0-D3(BJ)": 16.75, "r²SCAN-D4": 16.89, "B2GP-PLYP-D3(BJ)": 16.78, "CCSD(T)": 16.93}, "agreement": "They agree on its sign, and span 0.27 eV (2% of ωB97M-V's).", "of_which_eV": {"zero-point": -0.23, "spin–orbit": -0.01}, "dissociation_energy_of_Ru(MeCp)H⁺_into_these_in_ωB97M-V_eV": 9.71}, {"dissociative attachment": "e⁻ + Ru(MeCp)H → Ru(MeCp)⁻ + H", "eV": {"ωB97M-V": 2.84, "PBE0-D3(BJ)": 2.61, "r²SCAN-D4": 2.64, "B2GP-PLYP-D3(BJ)": 2.71, "CCSD(T)": 2.7}, "agreement": "They agree on its sign, and span 0.23 eV (8% of ωB97M-V's).", "of_which_eV": {"zero-point": -0.26, "spin–orbit": -0.02}, "dissociation_energy_of_Ru(MeCp)H⁻_into_these_in_ωB97M-V_eV": 3.36}, {"dissociative attachment": "e⁻ + Ru(MeCp)H → Ru(MeCp) + H⁻", "eV": {"ωB97M-V": 2.44, "PBE0-D3(BJ)": 2.53, "r²SCAN-D4": 2.6, "B2GP-PLYP-D3(BJ)": 2.7, "CCSD(T)": 2.61}, "agreement": "They agree on its sign, and span 0.26 eV (11% of ωB97M-V's).", "of_which_eV": {"zero-point": -0.23, "spin–orbit": -0.01}, "dissociation_energy_of_Ru(MeCp)H⁻_into_these_in_ωB97M-V_eV": 2.96}, {"ion pair": "e⁻ + Ru(MeCp)H → Ru(MeCp)⁺ + H⁻ + e⁻", "eV": {"ωB97M-V": 8.0, "PBE0-D3(BJ)": 8.07, "r²SCAN-D4": 8.15, "B2GP-PLYP-D3(BJ)": 8.12, "CCSD(T)": 8.1}, "agreement": "They agree on its sign, and span 0.15 eV (2% of ωB97M-V's).", "of_which_eV": {"zero-point": -0.14, "spin–orbit": 0.0}}]}], "notes": ["In ωB97M-V the lowest dissociative ionisation here is e⁻ + Ru(MeCp)H → Ru(MeCp)⁺ + H + 2 e⁻, at 8.76 eV. It's the lowest in the other methods too.", "In ωB97M-V the lowest dissociative attachment here is e⁻ + Ru(MeCp)H → RuH + MeCp⁻, at 2.12 eV. It's the lowest in the other methods too."]}, "structures": [{"species": "Ru(MeCp)H", "spin": "singlet", "in_ωB97X-D3(BJ)": {"parts": [{"part": "Ru", "count": 1, "Hirshfeld_charge_e": 0.28}, {"part": "MeCp", "count": 1, "distances_Å": {"Ru–C": [2.069, 2.078, 2.095, 2.157, 2.209]}, "Hirshfeld_charge_e": -0.08}, {"part": "H", "count": 1, "distances_Å": {"Ru–H": 1.661}, "Hirshfeld_charge_e": -0.2}], "angles_degrees": {"H–Ru–MeCp": [132]}, "zero_point_energy_eV": 3.242, "atoms_Å": "Ru 0.000 0.000 0.000; C -1.323 -1.211 -1.030; C -0.179 -0.935 -1.867; C -0.210 -0.231 -3.190; C 0.980 -1.533 -1.253; C 0.577 -2.079 -0.010; C -0.849 -1.891 0.143; H -2.354 -0.937 -1.251; H 0.733 0.308 -3.371; H -1.037 0.493 -3.228; H -0.349 -0.954 -4.011; H 1.993 -1.511 -1.652; H 1.232 -2.552 0.722; H -1.454 -2.241 0.979; H -1.119 1.062 0.614"}}, {"species": "Ru(MeCp)H⁺", "spin": "doublet", "⟨S²⟩_in_ωB97M-V": 0.76, "spins_relaxed": ["doublet", "quartet"], "starts_relaxed": {"by the learned potential": 28, "by DFT": 4}, "in_ωB97X-D3(BJ)": {"parts": [{"part": "Ru", "count": 1, "Hirshfeld_charge_e": 0.59, "Hirshfeld_spin": 0.84}, {"part": "MeCp", "count": 1, "distances_Å": {"Ru–C": [2.09, 2.094, 2.172, 2.19, 2.289]}, "Hirshfeld_charge_e": 0.47, "Hirshfeld_spin": 0.09}, {"part": "H", "count": 1, "distances_Å": {"Ru–H": 1.588}, "Hirshfeld_charge_e": -0.06, "Hirshfeld_spin": 0.07}], "angles_degrees": {"H–Ru–MeCp": [114]}, "zero_point_energy_eV": 3.276, "atoms_Å": "Ru 0.000 0.000 0.000; C -1.690 0.419 1.486; C -1.910 1.049 0.225; C -3.097 0.880 -0.668; C -0.793 1.938 -0.021; C 0.137 1.794 1.063; C -0.416 0.814 1.970; H -2.345 -0.327 1.941; H -3.838 1.660 -0.428; H -3.577 -0.098 -0.523; H -2.821 0.999 -1.726; H -0.699 2.614 -0.872; H 1.071 2.339 1.197; H 0.061 0.460 2.885; H 1.093 0.647 -0.952"}}, {"species": "Ru(MeCp)H⁻", "spin": "doublet", "⟨S²⟩_in_ωB97M-V": 0.76, "spins_relaxed": ["doublet", "quartet"], "electronic_energies_of_other_low_spins_over_this_one_eV": {"quartet": {"ωB97M-V": 0.1, "PBE0-D3(BJ)": 0.12, "r²SCAN-D4": 0.13, "B2GP-PLYP-D3(BJ)": 0.27}}, "starts_relaxed": {"by the learned potential": 44, "by DFT": 6}, "in_ωB97X-D3(BJ)": {"parts": [{"part": "Ru", "count": 1, "Hirshfeld_charge_e": -0.02, "Hirshfeld_spin": 0.88}, {"part": "MeCp", "count": 1, "distances_Å": {"Ru–C": [2.091, 2.2, 2.215, 2.286, 2.289]}, "Hirshfeld_charge_e": -0.71, "Hirshfeld_spin": 0.1}, {"part": "H", "count": 1, "distances_Å": {"Ru–H": 1.727}, "Hirshfeld_charge_e": -0.27, "Hirshfeld_spin": 0.02}], "angles_degrees": {"H–Ru–MeCp": [138]}, "zero_point_energy_eV": 3.183, "atoms_Å": "Ru 0.000 0.000 0.000; C -1.519 -1.438 -0.684; C -0.552 -1.076 -1.705; C -0.881 -0.467 -3.040; C 0.735 -1.620 -1.320; C 0.574 -2.216 -0.029; C -0.805 -2.110 0.358; H -2.596 -1.269 -0.732; H -0.017 0.098 -3.424; H -1.718 0.241 -2.939; H -1.158 -1.236 -3.787; H 1.644 -1.606 -1.923; H 1.361 -2.692 0.559; H -1.234 -2.494 1.286; H -0.066 1.638 -0.544"}}], "notes_on_the_results": {"doubts": ["ωB97M-V is 0.47 eV from CCSD(T) for e⁻ + Ru(MeCp)H → RuH + MeCp⁺ + 2 e⁻ (and over 0.35 eV for 1 more threshold), so the main value is unsure.", "CCSD(T) is unsure, since its triples move it by 0.88 eV for e⁻ + Ru(MeCp)H → RuH⁺ + MeCp + 2 e⁻ (and over 0.6 eV for 3 more thresholds).", "The quartet of Ru(MeCp)H⁻ lies too close to its doublet to be sure of its spin.", "The methods disagree on the spin of RuH⁺: the triplet is lower in ωB97M-V, by up to 0.20 eV. The relaxed RuH⁺ is taken as the quintet in every method.", "In ωB97M-V, RuH⁻ is a mixture of spins (⟨S²⟩ is 2.32, against 2.00 for a pure triplet), and no energy is corrected for that.", "The methods disagree on the spin of MeCp⁺: the singlet is lower in ωB97M-V, by up to 0.04 eV. The relaxed MeCp⁺ is taken as the triplet in every method.", "The methods disagree on the spin of Ru(MeCp)⁻: the quintet is lower in ωB97M-V, by up to 0.05 eV. The relaxed Ru(MeCp)⁻ is taken as the triplet in every method."]}, "run_times": ["ωB97X-D3(BJ) relaxations of a neutral species, with its vibrations, and its single points in four functionals and with spin–orbit coupling, and its ions at that structure, its Hartree–Fock orbitals and its dipole in small fields, in PySCF, 2 runs (14 to 15 atoms): 968 to 1,453 s each on 8 vCPUs (AMD EPYC, Intel Xeon).", "CCSD(T) in a quadruple-zeta basis, in PySCF, 12 runs (14 to 15 atoms): 531 to 5,588 s each on 32 vCPUs (AMD EPYC, Intel Xeon).", "search over the ions' shapes, conformers and spins, with the learned potential OrbMol-v2, 3 runs (13 to 15 atoms): 58 to 146 s each on 4 vCPUs (AMD EPYC).", "ωB97X-D3(BJ) relaxations of a cation, with its vibrations, and its single points in four functionals and with spin–orbit coupling, in PySCF, 2 runs (14 to 15 atoms): 474 to 693 s each on 8 vCPUs (AMD EPYC).", "ωB97X-D3(BJ) relaxations of an anion, with its vibrations, and its single points in four functionals and with spin–orbit coupling, in PySCF, 2 runs (14 to 15 atoms): 1,745 to 1,975 s each on 8 vCPUs (Intel Xeon).", "search over shapes, conformers and spins, with the learned potential OrbMol-v2 (2 atoms): 12 s on 4 vCPUs (AMD EPYC).", "ωB97X-D3(BJ) relaxations of a neutral species, with its vibrations, and its single points in four functionals and with spin–orbit coupling, and its ions at that structure, its Hartree–Fock orbitals and its dipole in small fields, in PySCF, 3 runs (1 to 13 atoms): 6 to 669 s each on 4 vCPUs (AMD EPYC).", "CCSD(T) in a quadruple-zeta basis, in PySCF, 6 runs (1 to 2 atoms): 4 to 128 s each on 4 vCPUs (AMD EPYC).", "ωB97X-D3(BJ) relaxations of a cation, with its vibrations, and its single points in four functionals and with spin–orbit coupling, in PySCF, 3 runs (1 to 13 atoms): 4 to 481 s each on 4 vCPUs (AMD EPYC).", "ωB97X-D3(BJ) relaxations of an anion, with its vibrations, and its single points in four functionals and with spin–orbit coupling, in PySCF, 3 runs (1 to 13 atoms): 4 to 534 s each on 4 vCPUs (AMD EPYC).", "CCSD(T) in a quadruple-zeta basis, in PySCF, 6 runs (13 atoms): 183 to 767 s each on 8 vCPUs (AMD EPYC)."]}